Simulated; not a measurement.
{"formula": "Na2BaAl4Si4O16", "space_group": "Iba2", "property": "surface energy and band edges", "of": {"face": "(1 1 0)", "terminations": ["Na, with 2 O at 0.70 Å beneath it as cut", "O, with NaAlSi2O3 at 0.17 Å beneath it as cut"]}, "method": {"name": "r²SCAN on a slab", "program": "dft"}, "notes": ["The cut breaks 9.1 Na–O (2.37 to 2.70 Å), 7.3 Ba–O (2.75 to 2.99 Å), 1.8 Al–O (1.75 to 1.76 Å) and 1.8 Si–O (1.63 Å) bonds per nm², for the two new faces together.", "The slab's two sides differ, so its energy and stress are their means, and any pair of numbers is in the order of the terminations.", "The slab is bare and stoichiometric. A learned potential (PET-OMat) chose its cut.", "The remaining notes are on the crystal's structure and ground state.", "The gap in r²SCAN is typically 20 to 30% too narrow, by our tests."], "caution": "Some of these results are doubtful; see the notes after them.", "structure": {"cell": {"a": 8.529, "b": 9.984, "c": 16.782}, "sites": [["Na", "8c", 0.0384, 0.1749, 0], ["Ba", "4a", 0, 0, 0.2502], ["Al", "8c", 0.0707, 0.3132, 0.3415], ["Al", "8c", 0.2223, 0.446, 0.0932], ["Si", "8c", 0.0775, 0.3062, 0.6582], ["Si", "8c", 0.2349, 0.4414, 0.9073], ["O", "8c", 0.0037, 0.2907, 0.7464], ["O", "8c", 0.0511, 0.3535, 0.0929], ["O", "8c", 0.0753, 0.3555, 0.9098], ["O", "8c", 0.122, 0.1513, 0.3737], ["O", "8c", 0.1269, 0.1552, 0.6309], ["O", "8c", 0.2137, 0.0116, 0.4968], ["O", "8c", 0.2229, 0.4119, 0.655], ["O", "8c", 0.2241, 0.4294, 0.3484]], "relaxed_in": "r²SCAN", "starting_structure": "a measured one from the Crystallography Open Database", "slab": {"atoms": 162, "thickness_A": 19.5, "surface_cell": {"a": 10.65, "b": 10.65, "gamma": 103.9}}}, "values": {"mean_surface_energy_J_per_m2": null, "ionisation_energy_eV": null, "electron_affinity_eV": null}, "ground_state": {"method": "r²SCAN", "program": "dft", "energy_above_hull_meV_per_atom": 0, "magnetic_order": "none"}, "notes_on_the_results": {"notes": ["As cut, the slab has an electric field inside, from a polar cut or from charge that passes between its sides, and it wasn't relaxed. Another termination of this face needn't have one. Such a field tilts a slab's levels, and makes its energy depend on its thickness. So its figures are unreliable, and none is given as a value."], "on_the_method": {"known_error": "None applies, since it gives no value."}}, "run_times": {"this_property": ["The learned potential PET-OMat, first guess at the structure, which DFT may not use (54 atoms): 16 s on 4 vCPUs (AMD EPYC).", "The learned potential PET-OMat, screening and relaxations of candidate slabs, 6 runs: from 3.3 min (at most 128 atoms, 1 face) to 15 min (at most 200 atoms, 8 faces) on 16 vCPUs, summing to 42 min.", "r²SCAN relaxation in a fixed cell, 4 runs (cell with vacuum): from 51 s (108 atoms, 4 k-points, 7 steps) to 6.0 min (162 atoms, 4 k-points, 10 steps) on 16 vCPUs, summing to 10 min.", "r²SCAN single point, 22 runs: from 12 s (54 atoms, 3×3×3 k-mesh) to 22 min (162 atoms, 36 k-points, cell with vacuum) on 16 vCPUs, summing to 93 min.", "r²SCAN single point, 2 runs (54 atoms): 75 s (18 k-points) and 84 s (16 k-points) on 4 vCPUs (Intel Xeon).", "r²SCAN single point with band energies, 3 runs: from 8 s (54 atoms, 16 k-points, bands at 1 k-point) to 12 min (270 atoms, 6 k-points, bands at 12 k-points, cell with vacuum) on 16 vCPUs, summing to 18 min.", "r²SCAN single point with band energies (54 atoms, 12 k-points, bands at 1 k-point): 35 s on 4 vCPUs (Intel Xeon).", "HSE06 single point (54 atoms, 12 k-points): 43 s on 32 vCPUs (Intel Xeon).", "HSE06 single point (162 atoms, 2 k-points, cell with vacuum): 4.0 min on 16 vCPUs (Intel Xeon).", "Together these used 45 vCPU-hours.", "These runs were for 6 cuts of its faces together."]}}